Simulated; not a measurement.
{"formula": "Cu2PaF8", "space_group": "I-42m", "property": "magnetic ground state among collinear orders", "method": {"name": "r²SCAN", "program": "dft", "known_error": "On oxides and halides that come out as metals without a U in our tests, it told rightly whether a magnet has a net moment or is an antiferromagnet in 25 of 44, and gave moments to 32 of 38 that have no magnetic order. Its competing phases and elements may have used any of our builds. Put on one zero, their energies agreed within 0.13 meV per atom in nine of ten, but about one magnetic run in fifty ended in another state."}, "notes": ["The moments are spins alone, and a site's is that within a sphere whose radius is about 0.4 of its atom's shortest bond.", "The values with spin–orbit coupling rest on a further run, with no atom moved and the spins started along c. All the others leave it out.", "Few compounds of Pa have been made, so a missing competing phase is likelier than usual.", "Without a U, r²SCAN can turn an insulating oxide or halide with moments into a metal.", "r²SCAN can give a metal moments that are too large, or that the real one lacks, and can choose the wrong order."], "caution": "Some of these results are doubtful; see the notes after them.", "structure": {"cell": {"a": 5.099, "c": 10.838}, "sites": [["Cu", "4e", 0, 0, 0.3168], ["Pa", "2a", 0, 0, 0], ["F", "8i", 0.1833, 0.1833, 0.1719], ["F", "8i", 0.2177, 0.2177, 0.433]], "relaxed_in": "r²SCAN", "starting_structure": "a calculated one from the Open Quantum Materials Database"}, "values": {"magnetic_order": "ferromagnetic", "kind_of_order_is_decided_in_this_method": false, "net_moment_μB_per_formula_unit": 1.0, "magnetisation_T": 0.083, "site_moments_μB": {"Cu": 0.46, "Pa": -0.05}, "spin_polarisation_at_fermi_level_percent": -100, "whole_band_gap_of_the_insulating_spin_eV": 1.84, "with_spin_orbit": {"sizes_of_spin_moments_μB": {"Cu": 0.46}, "net_spin_moment_μB_per_formula_unit": 1.0}, "without_it_on_the_same_k_points": {"sizes_of_spin_moments_μB": {"Cu": 0.46}, "net_spin_moment_μB_per_formula_unit": 1.0}, "list_of_orders": [{"order": "parallel spins", "energy_meV_per_magnetic_atom": 0}, {"order": "spins opposed in none of the Cu–Cu pairs at 3.89 Å, all at 3.97 Å and none at 5.10 Å", "energy_meV_per_magnetic_atom": 2.6}, {"order": "spins opposed in half of the Cu–Cu pairs at 3.89 Å, all at 3.97 Å and all at 5.10 Å", "energy_meV_per_magnetic_atom": 3.7}, {"order": "spins opposed in half of the Cu–Cu pairs at 3.89 Å, all at 3.97 Å and half at 5.10 Å", "energy_meV_per_magnetic_atom": 3.8}, {"order": "spins opposed in all of the Cu–Cu pairs at 3.89 Å, all at 3.97 Å and none at 5.10 Å", "energy_meV_per_magnetic_atom": 5.2}]}, "ground_state": {"method": "r²SCAN", "program": "dft", "energy_above_hull_meV_per_atom": 34}, "notes_on_the_results": {"notes": ["By their coarse meshes of k-points, the list's energies can be several meV off.", "The polarisation is averaged over about 0.1 eV, and is negative since it favours the minority spin.", "The crystal's relaxation began in space group I-4 with 11 atoms in the primitive cell, and ended within 0.03 Å of the higher symmetry of space group I-42m.", "The magnetic order is undecided, since the lowest states are too close to rank with confidence. One of them has opposed spins and no net moment, and the values are for another.", "This is the lowest state found from nine collinear starts. The list's distances and energies, per Cu, are from rougher runs with fewer k-points, on the structure relaxed from parallel spins. With the two compared states relaxed and with the full k-points, the best other state lies 2.5 meV per Cu higher. The list leaves out further states, from +3.8 up.", "The ground state's Fermi level lies less than 0.1 eV above a gap of about 0.6 eV, with 1 electron between them for every 11 atoms, and less than 0.1 eV below a gap of about 0.7 eV, with 1 hole between them for every 11 atoms. It is a half-metal, with its gap in the majority spin."]}}